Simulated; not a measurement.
{"formula": "V3(PO4)2", "space_group": "P2_1/c", "property": "effective masses", "method": {"name": "r²SCAN+U without spin–orbit coupling or phonons, as the bare bands' conductivity masses, averaged over each edge's carriers at 300 K", "program": "The DFT code and BoltzTraP2 26.3.1"}, "notes": ["A carrier's mass is the harmonic mean over directions.", "The distance to the next band is the least at one k-point, among the states within 0.1 eV of the edge.", "The moments are held in their order, which a real crystal may have lost at 300 K. Another order, even of nearly the same energy, can halve or double a heavy mass.", "Values are capped at 50 mₑ. A heavier mass is only rough, and the interpolation's noise can make it far too light.", "These masses can depend strongly on the U, and with the same U two codes differed by a quarter in one of our tests. Real carriers in such a crystal may hop as small polarons, which are left out.", "The remaining notes are on the crystal's structure and ground state.", "In our tests on oxides, the gap in r²SCAN with a U missed measured ones by 0.5 eV on average, and was about as often too wide as too narrow.", "r²SCAN+U can choose the wrong magnetic order, or give one to a crystal that really has none."], "caution": "Some of these results are doubtful; see the notes after them.", "values": {"electron_mass_mₑ": 0.58, "electron_masses_by_direction_mₑ": {"at 8° from [10−1]": 0.56, "along b": 0.57, "at 21° from [101]": 0.61}, "electron_density_of_states_mass_mₑ": 0.57, "effective_density_of_conduction_states_at_300_K_per_cm3": 1.1e+19, "distance_to_the_next_conduction_band_of_its_spin_eV": 0.42, "hole_mass_mₑ": "over 50", "hole_masses_by_direction_mₑ": {"along c": "over 50", "along b": "over 50", "normal to the bc plane": "over 50"}, "hole_density_of_states_mass_mₑ": 30, "effective_density_of_valence_states_at_300_K_per_cm3": 4.1e+21, "distance_to_the_next_valence_band_of_its_spin_eV": 0.0}, "structure": {"cell": {"a": 6.031, "b": 4.823, "c": 10.402, "beta": 91.38}, "sites": [["V", "2a", 0, 0, 0], ["V", "4e", 0.2549, 0.0111, 0.7265], ["P", "4e", 0.2501, 0.5762, 0.9049], ["O", "4e", 0.0425, 0.7278, 0.8381], ["O", "4e", 0.2304, 0.2389, 0.3986], ["O", "4e", 0.2439, 0.6867, 0.0434], ["O", "4e", 0.4449, 0.692, 0.8297]], "relaxed_in": "r²SCAN+U (U = 1 eV on V)", "starting_structure": "a calculated one from the Alexandria database"}, "ground_state": {"method": "r²SCAN+U", "program": "dft", "energy_above_hull_meV_per_atom": 23, "magnetic_order": "antiferromagnetic"}, "notes_on_the_results": {"notes": ["Holes: 54 mₑ along c, 140 along b and 560 normal to the bc plane, with a harmonic mean of 110. Their density-of-states mass, with all bands and valleys, is 30.1 mₑ. Two bands of one spin meet at the edge, to within 5 meV.", "The magnetic cell is twice as large as the crystal's primitive cell. That folds the bands, so the next band can be the same one, brought from another wavevector.", "A check of the slopes at some points suggests that the interpolation makes the holes about 9% too light."], "on_the_method": {"known_error": "We have no test on magnets or on bands as narrow as its holes', whose masses depend strongly on the functional and the U, and whose real carriers often hop as small polarons."}}, "run_times": {"this_property": ["r²SCAN+U single point with band energies, 6 runs (52 atoms, 72 k-points, spin-polarised): from 39 s (bands at 1 k-point) to 7.4 min (bands at 320 k-points) on 16 vCPUs, summing to 17 min.", "BoltzTraP2, band interpolation and Boltzmann transport (52 atoms, 36 bands, 230 irreducible k-points): 9 s on 4 vCPUs (AMD EPYC).", "Together these used 4.6 vCPU-hours."]}}